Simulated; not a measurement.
{"formula": "Na2B12H12", "space_group": "P2_1/c", "property": "spin–orbit splittings at the band edges", "method": {"name": "r²SCAN with spin–orbit coupling", "program": "dft", "known_error": "In our tests on 11 semiconductors with no atom heavier than tellurium, r²SCAN's split-off energies were typically 5% under the measured ones (in Carrier and Wei, arXiv:cond-mat/0403409), while its gaps are usually too narrow, and its spin splittings have had only one test against measurement (Sakano et al., arXiv:1205.3005)."}, "notes": ["The bands, and so the gap, were made self-consistent with spin–orbit coupling, with no atom moved.", "The crystal has an inversion, which with time reversal keeps every level twofold, so no band's spins are split.", "Coordinates of k are in the reciprocal axes of the conventional cell.", "The remaining notes are on the crystal's structure and ground state.", "The gap in r²SCAN is typically 20 to 30% too narrow, by our tests."], "caution": "The crystal's structure or ground state is in some doubt; see the notes after the results.", "values": {"r²SCAN_gap_without_the_coupling_eV": 6.05, "r²SCAN_gap_with_the_coupling_eV": 6.05, "valence_top_at": "near k = (0.27, 0, −0.48)", "conduction_bottom_at": "Γ", "valence_spin_splitting_meV": 0, "valence_spin_splitting_coefficient_α_eV_Å": 0, "conduction_spin_splitting_meV": 0, "conduction_spin_splitting_coefficient_α_eV_Å": 0}, "structure": {"cell": {"a": 7.05, "b": 10.478, "c": 9.389, "beta": 132.5}, "sites": [["Na", "4e", 0.1167, 0.1852, 0.4761], ["B", "4e", 0.2098, 0.0278, 0.7799], ["B", "4e", 0.2716, 0.0604, 0.9928], ["B", "4e", 0.2606, 0.6001, 0.4265], ["B", "4e", 0.4196, 0.1546, 0.933], ["B", "4e", 0.4005, 0.6051, 0.3249], ["B", "4e", 0.5012, 0.5515, 0.6712], ["H", "4e", 0.0008, 0.0478, 0.6244], ["H", "4e", 0.1071, 0.0993, 0.9871], ["H", "4e", 0.0906, 0.671, 0.3737], ["H", "4e", 0.3649, 0.2357, 0.3852], ["H", "4e", 0.3319, 0.6793, 0.2011], ["H", "4e", 0.4959, 0.5861, 0.79]], "relaxed_in": "r²SCAN", "starting_structure": "a measured one from the Crystallography Open Database"}, "ground_state": {"method": "r²SCAN", "program": "dft", "energy_above_hull_meV_per_atom": 0, "magnetic_order": "none"}, "notes_on_the_results": {"notes": ["Without the coupling, neither edge is a threefold level that lies clear of the other bands, so no split-off energy is given.", "The remaining notes are on the crystal's structure and ground state.", "Learned potentials relaxed some other structures of this formula and put them higher, and DFT didn't calculate them, so one may still be lower."]}, "run_times": {"this_property": ["r²SCAN+SOC single point with band energies (52 atoms, 24 k-points, with a search for the band edges over many further k-points): 23 s on 16 vCPUs (AMD EPYC)."]}}